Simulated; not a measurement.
{"formula": "YZnInS3", "space_group": "Cmcm", "property": "elastic stiffness", "method": {"name": "r²SCAN, from the stresses under small strains with the atoms relaxed, at 0 K", "program": "dft", "known_error": "In our tests of r²SCAN on semiconductors and insulators without moments, the bulk modulus was typically 6% from the measured one (167 crystals), and the shear modulus 4%, mostly too high (57)."}, "notes": ["The remaining notes are on the crystal's structure and ground state.", "The gap in r²SCAN is typically 20 to 30% too narrow, by our tests."], "caution": "Some of these results are doubtful; see the notes after them.", "structure": {"cell": {"a": 3.947, "b": 14.125, "c": 10.552}, "sites": [["Y", "4a", 0, 0, 0], ["Zn", "4c", 0, 0.4625, 0.25], ["In", "4c", 0, 0.7491, 0.25], ["S", "4c", 0, 0.0611, 0.25], ["S", "8f", 0, 0.3751, 0.0658]], "relaxed_in": "r²SCAN", "starting_structure": "a calculated one from the Open Quantum Materials Database"}, "values": {"bulk_modulus_GPa": null, "shear_modulus_GPa": null, "young_modulus_GPa": null, "poisson_ratio": null, "elastically_stable": null, "elastic_constants_GPa": null, "density_g_per_cm3": 4.12}, "ground_state": {"method": "r²SCAN", "program": "dft", "energy_above_hull_meV_per_atom": 96, "magnetic_order": "none"}, "notes_on_the_results": {"notes": ["A strain of about 1% moves atoms by up to 0.17 Å, too far for the stresses to be taken as linear in it, so there are no reliable elastic constants. The crystal is very soft along that motion, or unstable. Atoms of the site In move furthest, one of them roughly along a, under the strain ε₃ = +1%, ε₆ = −1.5% (x along a and y in the plane of a and b).", "A linear fit to the stresses all the same gives, in GPa, C₁₁ = 87.2, C₁₂ = 19.6, C₁₃ = 13.6, C₂₂ = 34.4, C₂₃ = 9.5, C₃₃ = 90.1, C₄₄ = −1.6, C₅₅ = 30.5, C₆₆ = 9.2 (atoms relaxed under strains of about 1%, x along a and y in the plane of a and b). By those the crystal would be mechanically unstable, but such a fit can't show that it is. These numbers may be far off, and don't count as results."]}, "run_times": {"this_property": ["r²SCAN relaxation in a fixed cell for the elastic constants, 6 runs (12 atoms, 80 k-points): from 11 s (5 steps) to 26 s (6 steps) on 16 vCPUs, summing to 1.9 min."]}}